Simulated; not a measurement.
{"material": "amorphous SiO₂/largely crystalline HfO₂ with an oxide layer of 50% Al and 50% B", "family": "dipole layers between amorphous silica and largely crystalline hafnia", "design": {"dopant": "Al", "codopant": "B", "share": 50}, "added_cations_1e14_per_cm2": {"Al": 3.63, "B": 3.63}, "method": "Learned potentials made this structure. NEP89 quenched the two films, and PET-MAD relaxed them, and then, with every mass set to 25 u, melted the middle of the stack at 5000 K, held it at 3200 K for 4.5 ps, cooled it to 1400 K in 9 ps and then to 100 K, and relaxed it. r²SCAN at 500 eV (PAW, Γ point, dipole correction) then relaxed it for up to 12 steps, towards 0.12 eV/Å. Atoms tagged 0 stayed where the potentials put them, and those tagged 2 moved as one body. The undoped stacks' and crystalline oxides' values were calculated beforehand in the DFT code, with the same PAW files. A threshold shift is the vacuum step of a blank, which is the same stack with a layer of HfO₂, less this stack's.", "check_against_measurements": "This method missed its check: for six elements, differences between mean shifts were 0.32 V off, where 0.25 was allowed and predicting no change gives 0.44. That supports a large change's direction, and not its size. The other quantities are unchecked. Measured with Al alone, in other stacks: +40 mV for each 10¹⁴/cm² (Suarez-Segovia et al., IEEE Electron Device Letters), and +0.12 V for 0.56 nm of its oxide (Zheng et al., IEEE Transactions on Electron Devices, 2022). No measured shift was compared for B.", "limits": "There is no silicon channel, gate metal or fixed charge, and the layer was put at the interface by hand. The potentials have no explicit long-range electrostatics. PET-MAD's energies favour large dipoles more than r²SCAN's do, so it probably exaggerates differences between layers. The slab's free faces can set its gap. The melt's height is fixed by an assumed volume for each oxide, which the added thickness mostly repeats.", "note": "This is one small glass. Its step scatters from glass to glass by 0.6 to 1.2 V, depending on the layer, so only the mean of many is a prediction. A state's shares are as the DFT code divides it among the atoms, and another division would give other shares.", "zero_of_the_shifts": "The blank only adds HfO₂ to HfO₂, which should shift nothing, yet its vacuum step lies 0.26 ± 0.05 V from that of the stack with no layer, for an unknown cause. So the zero of these shifts is unsure by about that much, and those from the blank were mostly more negative than the measured ones.", "threshold_shift_of_all_cells_V": {"mean": 0.003, "standard_error": 0.094, "cells": 128, "mean_from_the_stack_with_no_layer": 0.268}, "r2SCAN": {"vacuum_step_hafnia_less_silica_eV": -2.314, "slab_gap_eV": 3.727, "highest_filled_state_shares": {"O": 0.95, "Si": 0.01, "Hf": 0.02, "B": 0.01, "Al": 0.0}, "lowest_empty_state_shares": {"O": 0.39, "Si": 0.0, "Hf": 0.61, "B": 0.0, "Al": 0.0}, "threshold_shift_V": 0.674, "largest_force_left_eV_per_angstrom": 0.181, "dopants": {"Al": {"effective_coordination_number": 4.29, "oxygen_bond_angstrom": 1.819, "share_of_its_oxygens_on_Si": 0.08, "share_of_its_oxygens_on_Hf": 0.69}, "B": {"effective_coordination_number": 2.96, "oxygen_bond_angstrom": 1.376, "share_of_its_oxygens_on_Si": 0.08, "share_of_its_oxygens_on_Hf": 0.75}}, "Si_O_Si_bridges": 46, "oxygens_on_one_Si": 4, "O_O_bonds": 0}, "HSE06_on_that_structure": {"vacuum_step_hafnia_less_silica_eV": -2.483, "slab_gap_eV": 4.807}, "structure_from_the_learned_potentials": {"cell_angstrom": [10.5, 10.5, 29.0], "elements": "O O Si O Si O Si O O O O Si O Si O O Si O O O O O O Si O O O O Si O O O Si Si Si O O Si O O Si O Si O O Si Si O O Si O Si Si O Si Si O O O O O O O O O O O Si O O Si Si O O Hf Hf O O O Hf Hf O O O O Hf Hf O Hf O Hf Hf O O O O O O O Hf Hf O O O O O O O O O Hf Hf O O O Hf Hf O O Hf O Hf O O O O Hf O Hf Hf O Hf Hf O O O O O Hf O Hf O O O O B O O O O B B O O O Al Al O O Al Al B O O", "tags": "00001100111011010101000000110000100001011011001110101111010001100100101011122122111212212221211121221111211112211212122221222111222112221212122111111111111111111111", "positions_angstrom": [[2.664, 7.051, 7.671], [5.564, 3.476, 8.142], [6.219, 0.589, 7.172], [2.446, 10.055, 9.082], [4.441, 4.222, 11.826], [8.023, 10.095, 10.446], [6.163, 3.412, 6.642], [1.375, 8.033, 5.638], [4.43, 8.581, 14.274], [6.748, 6.731, 10.283], [9.781, 8.429, 11.841], [8.824, 4.387, 7.46], [8.672, 7.198, 14.949], [5.601, 1.515, 12.277], [7.292, 1.156, 8.284], [0.546, 5.833, 11.561], [5.41, 6.345, 6.148], [4.101, 6.989, 10.055], [6.736, 7.254, 5.839], [0.113, 10.285, 10.208], [0.376, 8.959, 7.89], [8.032, 5.595, 8.14], [9.531, 3.603, 8.7], [0.558, 3.048, 8.722], [3.46, 4.846, 8.721], [6.916, 9.828, 6.438], [3.262, 3.628, 15.566], [5.873, 1.175, 10.675], [0.179, 8.973, 6.291], [4.008, 6.889, 5.454], [3.392, 2.081, 8.742], [5.607, 4.732, 5.824], [1.322, 4.387, 11.558], [7.649, 8.38, 6.63], [3.836, 6.4, 8.598], [9.908, 4.815, 6.319], [5.872, 1.86, 6.175], [9.441, 9.948, 11.279], [5.21, 6.528, 7.747], [1.212, 7.923, 10.132], [8.494, 1.969, 12.344], [7.77, 8.082, 8.24], [5.36, 6.903, 11.084], [9.336, 6.786, 9.923], [9.162, 8.438, 5.992], [3.307, 0.58, 8.12], [7.924, 6.801, 9.187], [9.408, 0.582, 12.461], [1.044, 3.679, 12.959], [0.934, 4.253, 6.214], [2.914, 4.688, 11.691], [4.21, 3.451, 9.006], [7.349, 1.023, 9.946], [4.932, 0.22, 12.92], [1.049, 9.312, 9.312], [4.347, 9.21, 12.818], [0.987, 2.714, 5.592], [4.888, 3.603, 10.432], [1.383, 4.032, 7.743], [1.86, 5.415, 5.58], [4.829, 0.07, 7.868], [1.056, 3.386, 10.259], [8.272, 2.149, 10.712], [2.594, 0.757, 6.665], [7.766, 3.491, 6.66], [7.036, 1.645, 12.988], [0.278, 0.039, 5.785], [2.464, 6.873, 6.051], [5.269, 8.317, 11.837], [0.528, 1.597, 7.974], [10.492, 7.22, 10.936], [1.073, 1.298, 6.444], [3.112, 8.219, 16.823], [5.096, 3.601, 19.888], [4.044, 6.837, 17.946], [2.456, 8.635, 23.125], [0.986, 8.638, 21.732], [8.215, 3.42, 19.872], [8.956, 8.646, 21.524], [2.458, 1.633, 23.124], [5.012, 1.501, 18.405], [8.989, 3.246, 13.14], [5.161, 6.758, 19.814], [1.31, 10.386, 23.546], [7.876, 9.914, 19.242], [2.457, 5.131, 23.122], [10.374, 3.384, 22.009], [1.199, 3.356, 19.803], [7.71, 5.136, 23.109], [3.755, 6.884, 23.495], [5.12, 6.885, 22.019], [1.206, 1.377, 19.026], [3.754, 10.384, 23.5], [5.298, 10.488, 19.84], [8.592, 7.8, 17.457], [4.758, 0.427, 16.809], [8.957, 1.635, 21.527], [0.513, 2.176, 15.467], [0.989, 5.134, 21.726], [5.118, 10.385, 22.022], [7.232, 5.09, 19.801], [7.759, 7.118, 19.763], [9.91, 1.82, 18.098], [10.494, 6.789, 19.902], [3.702, 8.639, 21.539], [5.231, 3.202, 16.864], [7.274, 4.672, 15.323], [0.801, 8.167, 18.324], [2.288, 1.105, 13.272], [6.232, 8.636, 21.726], [5.121, 3.384, 22.019], [7.174, 6.424, 16.283], [7.0, 1.952, 18.083], [6.234, 1.633, 21.732], [5.235, 6.543, 16.347], [10.375, 6.886, 22.008], [9.367, 8.444, 19.204], [9.007, 6.888, 23.477], [6.564, 10.383, 23.544], [7.709, 8.637, 23.111], [8.96, 5.137, 21.524], [4.979, 9.127, 16.053], [1.31, 3.385, 23.546], [9.005, 10.388, 23.487], [3.706, 1.632, 21.538], [10.345, 10.494, 19.885], [8.446, 1.487, 19.418], [8.438, 2.605, 15.927], [7.712, 1.634, 23.115], [10.372, 10.388, 22.012], [3.754, 3.381, 23.495], [1.319, 9.089, 16.383], [3.02, 4.154, 19.571], [6.234, 5.136, 21.725], [6.565, 3.389, 23.54], [1.312, 6.883, 23.54], [0.358, 7.441, 15.654], [9.005, 3.387, 23.48], [6.304, 8.668, 19.579], [3.706, 5.131, 21.539], [1.941, 2.691, 14.352], [0.988, 1.636, 21.73], [6.566, 6.887, 23.539], [5.347, 8.453, 17.958], [1.589, 0.243, 17.524], [1.094, 7.059, 19.093], [6.903, 8.773, 15.752], [9.663, 10.145, 16.159], [7.228, 4.977, 17.806], [3.618, 4.758, 17.667], [4.043, 3.859, 16.617], [9.927, 6.564, 15.199], [2.767, 9.418, 12.475], [1.768, 9.767, 14.625], [9.993, 5.219, 15.105], [7.027, 3.393, 16.779], [8.641, 8.757, 15.921], [3.144, 2.224, 18.732], [2.259, 6.338, 19.085], [8.827, 3.942, 14.717], [9.734, 1.435, 16.331], [2.217, 10.266, 13.445], [5.248, 5.611, 12.095], [4.734, 2.878, 12.735]]}, "structure_after_r2SCAN": {"cell_angstrom": [10.5, 10.5, 29.0], "elements": "O O Si O Si O Si O O O O Si O Si O O Si O O O O O O Si O O O O Si O O O Si Si Si O O Si O O Si O Si O O Si Si O O Si O Si Si O Si Si O O O O O O O O O O O Si O O Si Si O O Hf Hf O O O Hf Hf O O O O Hf Hf O Hf O Hf Hf O O O O O O O Hf Hf O O O O O O O O O Hf Hf O O O Hf Hf O O Hf O Hf O O O O Hf O Hf Hf O Hf Hf O O O O O Hf O Hf O O O O B O O O O B B O O O Al Al O O Al Al B O O", "tags": "00001100111011010101000000110000100001011011001110101111010001100100101011122122111212212221211121221111211112211212122221222111222112221212122111111111111111111111", "positions_angstrom": [[2.664, 7.051, 7.671], [5.564, 3.476, 8.142], [6.219, 0.589, 7.172], [2.446, 10.055, 9.082], [4.459, 4.158, 11.872], [8.028, 9.993, 10.396], [6.163, 3.412, 6.642], [1.375, 8.033, 5.638], [4.419, 8.808, 14.354], [6.745, 6.774, 10.314], [9.796, 8.272, 11.819], [8.824, 4.387, 7.46], [8.374, 6.177, 15.194], [5.514, 1.389, 12.177], [7.292, 1.156, 8.284], [0.58, 5.706, 11.558], [5.41, 6.345, 6.148], [4.099, 6.979, 10.06], [6.736, 7.254, 5.839], [0.122, 10.183, 10.234], [0.376, 8.959, 7.89], [8.032, 5.595, 8.14], [9.531, 3.603, 8.7], [0.558, 3.048, 8.722], [3.46, 4.846, 8.721], [6.916, 9.828, 6.438], [2.691, 2.786, 15.727], [5.857, 1.125, 10.581], [0.179, 8.973, 6.291], [4.008, 6.889, 5.454], [3.392, 2.081, 8.742], [5.607, 4.732, 5.824], [1.314, 4.23, 11.609], [7.649, 8.38, 6.63], [3.836, 6.4, 8.598], [9.908, 4.815, 6.319], [5.872, 1.86, 6.175], [9.43, 9.774, 11.25], [5.21, 6.528, 7.747], [1.23, 7.833, 10.096], [8.379, 1.613, 12.451], [7.77, 8.082, 8.24], [5.339, 6.888, 11.111], [9.35, 6.704, 9.901], [9.162, 8.438, 5.992], [3.307, 0.58, 8.12], [7.919, 6.796, 9.193], [9.368, 0.301, 12.509], [0.918, 3.395, 12.922], [0.934, 4.253, 6.214], [2.894, 4.514, 11.864], [4.21, 3.451, 9.006], [7.359, 0.946, 9.936], [4.467, 0.26, 12.587], [1.072, 9.253, 9.309], [4.167, 9.197, 12.815], [0.987, 2.714, 5.592], [4.851, 3.593, 10.442], [1.383, 4.032, 7.743], [1.86, 5.415, 5.58], [4.829, 0.07, 7.868], [1.09, 3.314, 10.252], [8.252, 2.004, 10.844], [2.594, 0.757, 6.665], [7.766, 3.491, 6.66], [6.904, 1.125, 12.952], [0.278, 0.039, 5.785], [2.464, 6.873, 6.051], [5.153, 8.262, 11.936], [0.528, 1.597, 7.974], [10.53, 7.09, 10.908], [1.073, 1.298, 6.444], [2.831, 7.359, 16.925], [4.556, 2.549, 20.061], [3.714, 5.877, 17.994], [2.063, 7.654, 23.286], [0.593, 7.657, 21.893], [7.735, 2.531, 20.052], [8.564, 7.665, 21.686], [2.065, 0.652, 23.286], [4.537, 0.576, 18.705], [8.832, 2.74, 13.458], [4.855, 5.757, 19.987], [0.917, 9.405, 23.707], [7.506, 9.003, 19.451], [2.064, 4.15, 23.284], [9.981, 2.403, 22.171], [0.729, 2.406, 19.986], [7.318, 4.156, 23.27], [3.362, 5.903, 23.656], [4.727, 5.905, 22.18], [0.74, 0.444, 19.191], [3.361, 9.403, 23.661], [4.872, 9.468, 20.013], [8.268, 6.938, 17.646], [4.437, -0.607, 17.183], [8.564, 0.655, 21.688], [-0.281, 1.658, 15.572], [0.596, 4.153, 21.888], [4.725, 9.404, 22.183], [6.822, 4.273, 19.972], [7.457, 6.201, 19.935], [9.423, 0.866, 18.281], [10.182, 5.883, 20.053], [3.31, 7.658, 21.7], [4.73, 2.236, 16.911], [7.056, 3.778, 15.626], [0.505, 7.294, 18.488], [1.755, 0.553, 13.739], [5.839, 7.656, 21.887], [4.728, 2.404, 22.18], [6.747, 5.552, 16.455], [6.469, 1.08, 18.342], [5.842, 0.653, 21.894], [4.773, 5.575, 16.307], [9.983, 5.905, 22.169], [9.054, 7.56, 19.376], [8.614, 5.908, 23.638], [6.171, 9.402, 23.705], [7.316, 7.656, 23.272], [8.567, 4.156, 21.685], [4.66, 8.261, 16.172], [0.917, 2.405, 23.707], [8.613, 9.407, 23.649], [3.313, 0.651, 21.7], [10.036, 9.471, 20.052], [7.941, 0.627, 19.592], [7.848, 1.574, 16.18], [7.319, 0.653, 23.276], [9.979, 9.407, 22.173], [3.362, 2.4, 23.656], [0.995, 8.236, 16.513], [2.569, 3.214, 19.72], [5.842, 4.156, 21.886], [6.172, 2.408, 23.701], [0.92, 5.902, 23.702], [0.032, 6.608, 15.823], [8.612, 2.406, 23.642], [5.959, 7.716, 19.725], [3.313, 4.15, 21.7], [1.243, 2.252, 14.471], [0.595, 0.656, 21.891], [6.173, 5.906, 23.7], [5.191, 7.309, 18.028], [1.118, -0.576, 17.605], [0.78, 6.171, 19.241], [6.576, 7.744, 15.86], [9.291, 9.246, 16.255], [6.609, 4.106, 18.017], [3.207, 3.813, 17.82], [3.56, 2.927, 16.739], [9.644, 5.623, 15.491], [2.546, 9.067, 12.662], [1.469, 8.958, 14.783], [9.826, 4.288, 15.552], [6.508, 2.5, 16.947], [8.326, 7.8, 16.06], [2.647, 1.296, 18.863], [1.937, 5.438, 19.214], [8.665, 2.947, 15.177], [9.25, 0.519, 16.494], [1.888, 9.694, 13.72], [5.22, 5.584, 12.104], [4.919, 2.841, 12.728]]}, "run_times": ["melt and quench of 2 cells with the learned potential PET-MAD, 64 runs (164 atoms): 2,103 to 6,297 s each on 4 vCPUs (AMD EPYC, Intel Xeon).", "r²SCAN relaxation, 128 runs (164 atoms): 118 to 925 s each on 16 vCPUs (AMD EPYC, Intel Xeon).", "HSE06 single point, 4 runs (164 atoms): 369 to 558 s each on 16 vCPUs (AMD EPYC)."]}